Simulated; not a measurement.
{"formula": "Cr2S3", "space_group": "P-1", "property": "band gap", "method": {"name": "HSE06, without phonons or spin–orbit coupling", "program": "dft", "known_error": "In our tests on 44 magnetic insulators of 3d metals, HSE06 missed the measured gap, mostly an edge of absorption, by 0.7 eV on average, and was usually too wide."}, "notes": ["HSE06's band edges were sought on its k-mesh, at points where the ground state's bands lie at or near their edges, and where its own levels pointed to a narrower gap. So a place that symmetry doesn't fix is usually taken from those bands, and is only rough.", "HSE06 can open a false gap in a magnetic chalcogenide, pnictide or intermetallic compound of V, Cr, Fe, Co or Ni that is really a metal, or make a real gap far too wide: in one of our tests three times the measured one.", "Coordinates of k are in the reciprocal axes of the conventional cell.", "The remaining notes are on the crystal's structure and ground state.", "r²SCAN can choose the wrong magnetic order, or give one to a crystal that really has none."], "caution": "The crystal's structure or ground state is in some doubt; see the notes after the results.", "values": {"band_gap_eV": 1.46, "gap_type": "indirect", "valence_top_at": "Γ", "conduction_bottom_at": "zone-boundary point k = (−0.5, 0.5, 0.5)", "least_direct_gap_eV": 1.73, "least_direct_gap_at": "near k = (−0.04, 0.02, 0.3)"}, "measured": ["Measured on Cr2S3 (phase not stated): band gap 0.9 eV (n-type).", "Measured on Cr2S3 (R-3): band gap 0.98 eV (powder, UV-Vis absorption)."], "structure": {"cell": {"a": 6.533, "b": 6.896, "c": 8.126, "alpha": 90.56, "beta": 104.48, "gamma": 105}, "sites": [["Cr", "2i", -0.0022, 0.2568, 0.4774], ["Cr", "2i", 0.3149, 0.0678, 0.8399], ["Cr", "2i", 0.3231, 0.5933, 0.8255], ["Cr", "2i", 0.3281, 0.826, 0.3243], ["S", "2i", 0.0532, 0.7605, 0.8155], ["S", "2i", 0.0582, 0.2689, 0.7872], ["S", "2i", 0.2722, 0.57, 0.5233], ["S", "2i", 0.2756, 0.0652, 0.527], ["S", "2i", 0.3976, 0.0941, 0.1414], ["S", "2i", 0.4114, 0.6093, 0.1334]], "relaxed_in": "r²SCAN", "starting_structure": "a guess, made by putting other elements into another crystal's structure, and relaxing or resizing it with learned potentials"}, "ground_state": {"method": "r²SCAN", "program": "dft", "energy_above_hull_meV_per_atom": 16, "band_gap_eV": 0.84, "magnetic_order": "antiferromagnetic"}, "notes_on_the_results": {"notes": ["The remaining notes are on the crystal's structure and ground state.", "The crystal lies 16 meV per atom above another structure of this formula, a measured one (COD 9007441) in space group R-3.", "Against the structure on which the magnetic orders were first compared, the lowest one's relaxation strains the crystal by up to 1.4% and shifts atoms by up to 0.11 Å."]}, "run_times": {"this_property": ["HSE06 single point with band energies (20 atoms, 24 k-points, bands at 9 k-points, spin-polarised): 96 s on 16 vCPUs (AMD EPYC)."]}}